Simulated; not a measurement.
{"formula": "PaIBr2", "space_group": "Imm2", "property": "band gap", "method": {"name": "HSE06, without phonons or spin–orbit coupling", "program": "dft", "known_error": "We have no test on such magnets, and in our tests on four magnetic dioxides of actinides HSE06 missed the measured gap by 0.3 eV on average."}, "notes": ["Whether the gap is direct is judged in the zone of the magnetic cell, which is twice as large as the crystal's primitive cell and folds its bands.", "Spin–orbit coupling, which is left out, splits a partly filled f shell, and may change this gap markedly.", "The remaining notes are on the crystal's structure and ground state.", "Few compounds of Pa have been made, so a missing competing phase is likelier than usual.", "A partly filled 5f shell has several states in r²SCAN, and a calculation can end in one that is up to 0.1 eV per atom above the lowest, with another gap and another ranking of the magnetic orders.", "r²SCAN puts the filled 5f levels of protactinium too high and the empty ones too low, so the real gap may be much wider than r²SCAN's, as it was by 1.5 to 2 eV in our tests of three dioxides.", "r²SCAN+rVV10 can choose the wrong magnetic order, or give one to a crystal that really has none."], "caution": "The crystal's structure or ground state is in some doubt; see the notes after the results.", "structure": {"cell": {"a": 3.816, "b": 10.902, "c": 6.985}, "sites": [["Pa", "2a", 0, 0, 0], ["I", "2b", 0, 0.5, 0.1503], ["Br", "4d", 0, 0.3228, 0.6553]], "relaxed_in": "r²SCAN+rVV10", "starting_structure": "a calculated one from the Alexandria database"}, "values": {"band_gap_eV": 1.25, "gap_type": "indirect", "least_direct_gap_eV": 1.45, "band_gap_with_spin_orbit_eV": null}, "ground_state": {"method": "r²SCAN+rVV10", "program": "dft", "energy_above_hull_meV_per_atom": 64, "band_gap_eV": 0.7, "band_gap_with_spin_orbit_eV": 0.56, "magnetic_order": "antiferromagnetic"}, "notes_on_the_results": {"notes": ["HSE06 with spin–orbit coupling isn't set up here for magnets. The change that the coupling makes in r²SCAN+rVV10 would leave a gap of 1.11 eV, but what it does to this partly filled shell there needn't hold in HSE06.", "The remaining notes are on the crystal's structure and ground state.", "The ground state's moments on protactinium are the spins alone, without the orbital moments that spin–orbit coupling brings. The real moments on protactinium, and their order, may be quite different, or they may vanish."]}, "run_times": {"this_property": ["HSE06 single point with band energies, 2 runs (8 atoms, 30 k-points, bands at 9 k-points, spin-polarised): 4.0 to 4.2 min each on 16 vCPUs (Intel Xeon).", "PBEsol+U single point, 2 runs (8 atoms, 18 k-points, spin-polarised): 22 to 39 s each on 4 vCPUs (Intel Xeon).", "PBEsol+U search for the lowest filling of the orbitals (8 atoms, 18 k-points, spin-polarised, light settings): 58 s on 4 vCPUs (Intel Xeon).", "Together these used 2.3 vCPU-hours."]}}